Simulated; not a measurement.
{"material": "amorphous Si₂₈Te₆₅Se₇", "family": "selector and phase-change alloys", "design": {"base": "Te", "second": "Se", "second_percent": 7, "third": "Si", "third_percent": 28, "fourth": null, "fourth_percent": 0}, "nominal_atomic_percent": {"Se": 7.0, "Si": 28.0, "Te": 65.0}, "method": "One cell of this glass, which learned potentials quenched from the melt and DFT then relaxed. One cell's values scatter about the glass's. The melts were cooled under a load, which was chosen to bring six trial glasses near their measured densities. So fast a quench leaves more disorder than a real glass has, and the composition may really crystallise or unmix. VASP then calculated the cells in r²SCAN+rVV10 at one k-point, without spin. A cell counts as relaxed if no force is over 0.15 eV/Å. A learned potential proposes how the ions follow a strain or a field, and directions in which it slides are pinned. That can leave one cell's modulus a fifth too high. The moduli are Voigt's averages, an upper bound. Neighbours are counted within 0.4 Å of the sum of their covalent radii but not across four-membered rings, and their means are over the atoms. The mean bond length averages each kind of bond's median. The formation energy is from the elements' crystals and molecules, whose runs had their own cutoff and k-meshes, with no correction. The electrons' responses are plain r²SCAN's. The spectrum is of independent electrons on a finer mesh, with the empty bands raised by HSE06's shift. Tauc's line is fitted where α is 100,000 to 400,000 per cm. The index is at 1550 nm, from that spectrum alone. The index leaves out the defects' absorption, below the Tauc gap or under 0.25 eV in r²SCAN. A nearly gapless cell's index can be a fifth from the others'.", "check_against_measurements": {"summary": "Against measurements on chalcogenide films and glasses, this method's mean error, and its root-mean-square error in a change, were: density 3% low and 4% (32 cases, and 1 with no value); Young's modulus 14% low and 20% (32 cases); index 7% high and 11% (18 cases); dielectric constant κ 4% high and 24% (8 cases, and 2 with no value); Tauc gap 22% low and 29% (27 cases). Over amorphous materials of all sorts, they were 1% high and 2% for 50 bond lengths, and 1% high and 13% for 53 coordination numbers. Between like materials the Tauc gap did no better than predicting no change. There were too few cases to judge dielectric constant κ. No formation energy or thermal conductivity was compared.", "properties": {"density": {"bar": "met", "least_change_taken_as_resolved": "10%"}, "Young's modulus": {"bar": "missed, with an error in a change of 20%, against a bar of 13% and 44% for predicting no change", "least_change_taken_as_resolved": "22%"}, "refractive index": {"bar": "missed, with an error in a change of 11%, against a bar of 3.5% and 22% for predicting no change", "least_change_taken_as_resolved": "13%"}, "mean bond length": {"bar": "missed, with an error in a change of 2.7% among films, against a bar of 2% and 22% for predicting no change", "least_change_taken_as_resolved": "4%"}, "mean coordination number": {"bar": "missed, with an error in a change of 13% (15% among films), against a bar of 10% and 69% for predicting no change", "least_change_taken_as_resolved": "17%"}}, "failed": {"Tauc gap, between like materials": "an error in a change of 29%, against a bar of 9% and 24% for predicting no change"}}, "atoms_in_the_cell": {"Se": 7, "Si": 28, "Te": 65}, "density_g_per_cm3": 4.375, "youngs_modulus_gpa": 13.962, "mean_coordination": 2.6, "mean_bond_length_angstrom": 2.544, "formation_energy_ev_per_atom": -0.003, "static_dielectric_constant": 11.237, "refractive_index": 2.935, "tauc_gap_ev": 1.126, "bulk_modulus_gpa": 10.881, "shear_modulus_gpa": 5.428, "electronic_dielectric_constant": 8.129, "hse06_gap_between_levels_at_gamma_ev": 0.933, "failures": [], "structure_from_the_learned_potential": {"cubic_cell_side_angstrom": 15.317, "positions_angstrom": {"Se": [[5.829, 6.477, 12.82], [13.774, 3.981, 3.454], [10.453, 3.128, 10.206], [13.019, 9.139, 12.328], [11.672, 0.787, 3.89], [10.783, 10.73, 9.697], [13.48, 4.466, 12.073]], "Si": [[7.733, 14.961, 5.479], [11.969, 9.075, 14.362], [12.731, 3.024, 10.485], [10.408, 0.958, 10.992], [13.187, 2.721, 13.557], [11.685, 8.818, 8.842], [14.923, 10.881, 8.773], [6.186, 4.278, 13.435], [6.946, 4.06, 1.272], [5.426, 12.75, 11.54], [0.186, 13.616, 0.769], [10.125, 6.467, 7.301], [10.692, 14.072, 3.491], [13.388, 4.545, 1.263], [4.371, 6.146, 2.944], [12.359, 6.711, 1.137], [3.025, 2.378, 6.707], [2.63, 3.798, 9.951], [3.969, 6.004, 11.59], [4.602, 0.373, 4.798], [7.604, 0.446, 3.201], [3.925, 9.738, 3.545], [6.853, 0.678, 12.237], [12.488, 5.479, 4.631], [0.917, 9.87, 5.584], [2.398, 12.414, 13.921], [12.306, 11.096, 11.38], [15.115, 1.952, 14.553]], "Te": [[10.91, 4.308, 6.228], [6.035, 10.734, 2.608], [6.854, 6.259, 2.481], [2.14, 9.283, 1.831], [2.979, 13.466, 11.664], [1.879, 4.565, 6.125], [15.209, 12.067, 14.107], [12.066, 12.181, 2.479], [11.411, 12.674, 13.121], [10.93, 8.709, 6.431], [3.86, 10.351, 13.979], [10.726, 6.666, 9.751], [7.733, 10.118, 12.349], [11.607, 3.062, 0.188], [8.228, 2.894, 3.176], [13.696, 8.866, 0.886], [1.196, 0.948, 12.874], [5.491, 15.307, 14.178], [3.188, 6.903, 0.823], [0.327, 4.285, 0.172], [7.849, 9.585, 4.338], [2.583, 4.05, 12.443], [14.26, 11.276, 6.357], [7.726, 6.145, 6.651], [12.87, 0.746, 11.801], [10.005, 14.633, 9.132], [2.206, 8.762, 7.455], [4.708, 3.563, 0.097], [5.495, 2.7, 5.715], [6.334, 2.947, 11.286], [14.084, 2.987, 8.383], [14.078, 6.701, 6.121], [3.278, 3.921, 3.518], [10.792, 6.872, 14.493], [8.976, 14.313, 1.665], [4.239, 7.675, 4.947], [14.766, 12.599, 3.016], [2.589, 11.561, 4.675], [5.576, 13.756, 6.031], [6.602, 12.538, 13.761], [7.202, 10.507, 6.824], [8.394, 4.128, 14.558], [5.235, 0.273, 2.396], [14.153, 12.549, 10.475], [5.771, 10.557, 10.375], [2.14, 0.546, 5.183], [9.58, 13.268, 5.645], [14.131, 0.406, 0.983], [10.079, 10.762, 14.574], [14.167, 8.538, 9.28], [6.544, 14.556, 10.158], [6.686, 8.094, 8.218], [7.76, 1.557, 7.143], [12.576, 0.18, 8.129], [2.58, 7.951, 10.934], [13.257, 14.919, 5.526], [0.27, 7.986, 3.991], [9.212, 0.522, 13.112], [10.845, 6.673, 3.136], [4.439, 5.387, 9.159], [0.651, 5.028, 8.932], [2.838, 1.482, 9.042], [2.088, 11.059, 9.017], [1.604, 8.827, 13.314], [2.695, 13.774, 0.723]]}}, "structure_relaxed_by_dft": {"cubic_cell_side_angstrom": 15.406, "positions_angstrom": {"Se": [[5.877, 6.53, 12.922], [13.814, 3.972, 3.447], [10.538, 3.159, 10.166], [13.216, 9.323, 12.421], [11.915, 0.664, 3.853], [10.657, 10.592, 9.858], [13.492, 4.635, 12.1]], "Si": [[7.817, 14.973, 5.465], [12.12, 9.16, 14.419], [12.819, 3.18, 10.49], [10.528, 1.003, 10.984], [13.212, 2.867, 13.566], [11.686, 8.799, 8.901], [14.847, 10.926, 8.721], [6.198, 4.32, 13.512], [7.01, 4.068, 1.292], [5.458, 12.89, 11.595], [0.103, 13.775, 0.625], [10.139, 6.398, 7.303], [10.802, 14.109, 3.461], [13.479, 4.615, 1.277], [4.472, 6.168, 3.046], [12.517, 6.793, 1.155], [3.087, 2.369, 6.832], [2.631, 3.847, 10.065], [3.994, 6.104, 11.702], [4.663, 0.32, 4.829], [7.672, 0.402, 3.192], [3.999, 9.736, 3.647], [6.943, 0.702, 12.326], [12.568, 5.497, 4.64], [0.902, 9.822, 5.579], [2.453, 12.556, 14.006], [12.263, 11.145, 11.4], [15.149, 2.066, 14.515]], "Te": [[10.938, 4.278, 6.14], [6.145, 10.717, 2.802], [6.951, 6.252, 2.558], [2.243, 9.264, 1.901], [3.051, 13.684, 11.791], [1.985, 4.559, 6.193], [15.352, 12.148, 14.095], [12.145, 12.176, 2.476], [11.314, 12.716, 13.117], [10.889, 8.69, 6.501], [3.9, 10.478, 14.153], [10.88, 6.561, 9.73], [7.561, 10.035, 12.253], [11.676, 3.177, 0.164], [8.191, 2.878, 3.24], [13.834, 8.956, 0.881], [1.198, 1.075, 12.86], [5.715, 15.326, 14.336], [3.305, 6.899, 0.895], [0.304, 4.353, 0.146], [7.909, 9.646, 4.659], [2.646, 4.109, 12.572], [14.259, 11.182, 6.261], [7.667, 6.152, 6.925], [12.992, 0.892, 11.782], [10.172, 14.732, 9.126], [2.159, 8.811, 7.552], [4.771, 3.55, 0.109], [5.569, 2.634, 5.797], [6.301, 2.935, 11.386], [14.135, 3.258, 8.352], [14.169, 6.697, 6.121], [3.358, 3.943, 3.618], [11.006, 6.916, 14.545], [9.07, 14.404, 1.646], [4.31, 7.677, 5.071], [14.819, 12.734, 2.874], [2.593, 11.531, 4.744], [5.649, 13.76, 6.014], [6.668, 12.517, 13.792], [7.013, 10.565, 7.125], [8.428, 4.203, 14.626], [5.282, 0.249, 2.417], [13.944, 12.669, 10.285], [5.548, 10.664, 10.423], [2.213, 0.52, 5.3], [9.689, 13.308, 5.617], [14.07, 0.438, 0.732], [10.118, 10.698, 14.542], [14.169, 8.589, 9.326], [6.625, 14.682, 10.235], [7.037, 8.171, 8.639], [7.851, 1.465, 7.166], [12.627, 0.392, 8.075], [2.558, 8.055, 11.12], [13.378, 14.9, 5.615], [0.342, 7.889, 4.0], [9.336, 0.624, 13.117], [10.983, 6.764, 3.135], [4.42, 5.462, 9.259], [0.681, 5.13, 9.026], [2.758, 1.501, 9.166], [1.909, 11.114, 9.071], [1.673, 8.881, 13.555], [2.6, 14.005, 0.705]]}}, "run_times": ["melt and quench on a learned NEP in LAMMPS, and an anneal on PET-MAD-S 1.6, 6 runs (100 atoms): 985 to 1,109 s each on 4 vCPUs (AMD EPYC).", "r²SCAN+rVV10 relaxation in VASP, 6 runs (100 atoms): 670 to 1,442 s each on 16 vCPUs (AMD EPYC, Intel Xeon).", "r²SCAN response to a field in VASP, 4 runs (100 atoms): 1,415 to 3,661 s each on 16 vCPUs (AMD EPYC, Intel Xeon).", "r²SCAN+rVV10 force constants in VASP, 4 runs (100 atoms): 717 to 984 s each on 16 vCPUs (AMD EPYC, Intel Xeon).", "r²SCAN+rVV10 elastic constants in VASP, 6 runs (100 atoms): 938 to 1,477 s each on 16 vCPUs (AMD EPYC, Intel Xeon).", "HSE06 levels in VASP, 4 runs (100 atoms): 191 to 285 s each on 16 vCPUs (AMD EPYC, Intel Xeon).", "r²SCAN optical spectrum in VASP, 4 runs (100 atoms): 469 to 1,209 s each on 16 vCPUs (AMD EPYC, Intel Xeon)."]}